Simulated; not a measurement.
{"formula": "RbKGeI4", "space_group": "I4mm", "property": "spin–orbit splittings at the band edges", "method": {"name": "r²SCAN with spin–orbit coupling", "program": "dft", "known_error": "In our tests on 11 semiconductors with no atom heavier than tellurium, r²SCAN's split-off energies were typically 5% under the measured ones (in Carrier and Wei, arXiv:cond-mat/0403409), while its gaps are usually too narrow, and its spin splittings have had only one test against measurement (Sakano et al., arXiv:1205.3005)."}, "notes": ["The bands, and so the gap, were made self-consistent with spin–orbit coupling, with no atom moved.", "Coordinates of k are in the reciprocal axes of the conventional cell.", "The remaining notes are on the crystal's structure and ground state.", "With spin–orbit coupling a gap in r²SCAN+rVV10 is usually too narrow, so it needn't be nearer the real one than the gap without."], "caution": "The crystal's structure or ground state is in some doubt; see the notes after the results.", "values": {"r²SCAN_gap_without_the_coupling_eV": 0.95, "r²SCAN_gap_with_the_coupling_eV": 0.83, "valence_top_at": "zone-boundary point k = (0.5, 0.5, 0)", "conduction_bottom_at": "zone-boundary point k = (0.5, 0.5, 0)", "valence_spin_splitting_meV": 0, "valence_spin_splitting_coefficient_α_eV_Å": 0.17, "conduction_spin_splitting_meV": 0, "conduction_spin_splitting_coefficient_α_eV_Å": 0.1}, "structure": {"cell": {"a": 5.771, "c": 17.996}, "sites": [["Rb", "2a", 0, 0, 0], ["K", "2a", 0, 0, 0.2752], ["Ge", "2a", 0, 0, 0.639], ["I", "2a", 0, 0, 0.4691], ["I", "2a", 0, 0, 0.8029], ["I", "4b", 0, 0.5, 0.1396]], "relaxed_in": "r²SCAN+rVV10", "starting_structure": "a calculated one from the Alexandria database"}, "ground_state": {"method": "r²SCAN+rVV10", "program": "dft", "energy_above_hull_meV_per_atom": 54, "magnetic_order": "none"}, "notes_on_the_results": {"notes": ["Without the coupling, neither edge is a threefold level that lies clear of the other bands, so no split-off energy is given.", "Spins at the valence edge: the band's two branches lie within 1 meV of each other. Near the zone-boundary point k = (0.5, 0.5, 0) they part by 2αk, with a linear coefficient α of 0.17 eV Å along [1 1 0], 0.10 along [1 −1 0], and next to nothing at right angles to both. The spins circle round the point at right angles to k, in Rashba's pattern. Their component along any one axis makes up at most 74% of their squared length, with each direction of k weighted by its splitting squared. The points that are equivalent to it, or nearly, have other axes, and over them all the share is 50%. Rashba's pattern makes up 94% of the spins' squared length, with the same weights.", "Spins at the conduction edge: the band's two branches lie within 1 meV of each other. Near the zone-boundary point k = (0.5, 0.5, 0) they part by 2αk, with a linear coefficient α of 0.10 eV Å along [1 1 0], under 0.05 along [1 −1 0], and next to nothing at right angles to both. The spins turn the opposite way to k as k goes round the point, in Dresselhaus's pattern. Their component along any one axis makes up at most 79% of their squared length, with each direction of k weighted by its splitting squared. The points that are equivalent to it, or nearly, have other axes, and over them all the share is 50%. Rashba's pattern makes up 9% of the spins' squared length, with the same weights.", "The remaining notes are on the crystal's structure and ground state.", "At its size, the gap in r²SCAN+rVV10 is typically 20 to 40% too narrow, by our tests, and can be under half the real one."]}, "run_times": {"this_property": ["r²SCAN single point, 2 runs (7 atoms): 10 s (32 k-points) and 18 s (147 k-points) on 4 vCPUs (Intel Xeon).", "r²SCAN single point with band energies, 2 runs (7 atoms, 32 k-points): 15 s (bands at 13 k-points) and 21 s (bands at 41 k-points) on 4 vCPUs (Intel Xeon).", "r²SCAN+SOC single point with band energies (7 atoms, 32 k-points, with a search for the band edges over many further k-points): 42 s on 16 vCPUs (Intel Xeon).", "Together these used 15 vCPU-minutes."]}}